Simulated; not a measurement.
{"formula": "Cs2PtICl3", "space_group": "Amm2", "property": "band gap", "method": {"name": "HSE06, without phonons or spin–orbit coupling, but for the values that name the coupling", "program": "dft", "known_error": "We have no test on such crystals, and in our tests on nine compounds of Pd, Pt or Ir without moments, none an oxide, fluoride or chloride, HSE06 missed the measured gap by 0.3 eV on average, either way."}, "notes": ["If this gap lies between the filled and the empty d levels of Pt, excitations within that shell can absorb light far below it.", "The change that spin–orbit coupling makes to the gap is from HSE06 made self-consistent with it.", "Coordinates of k are in the reciprocal axes of the conventional cell."], "structure": {"cell": {"a": 4.803, "b": 11.236, "c": 9.769}, "sites": [["Cs", "4d", 0, 0.2265, 0], ["Pt", "2b", 0.5, 0, 0.258], ["I", "2b", 0.5, 0, 0.5238], ["Cl", "2b", 0.5, 0, 0.0167], ["Cl", "4e", 0.5, 0.2059, 0.255]], "relaxed_in": "r²SCAN+rVV10", "starting_structure": "a calculated one, made by putting other elements into a structure from the Materials Project or the Crystallography Open Database and relaxing it with the learned potential PET-OMat"}, "values": {"band_gap_eV": 2.94, "gap_type": "direct", "valence_top_at": "zone-boundary point k = (0, 1, 0)", "conduction_bottom_at": "zone-boundary point k = (0, 1, 0)", "least_direct_gap_eV": 2.94, "band_gap_with_spin_orbit_eV": 2.75, "least_direct_gap_with_spin_orbit_eV": 2.75}, "ground_state": {"method": "r²SCAN+rVV10", "program": "dft", "energy_above_hull_meV_per_atom": 56, "band_gap_eV": 1.91, "band_gap_with_spin_orbit_eV": 1.69, "magnetic_order": "none"}, "run_times": {"this_property": ["HSE06 single point with band energies, 2 runs (7 atoms): 11 s (16 k-points, bands at 1 k-point) and 21 s (45 k-points, bands at 5 k-points) on 16 vCPUs (Intel Xeon).", "HSE06+SOC single point with band energies (7 atoms, 16 k-points, bands at 1 k-point): 87 s on 16 vCPUs (Intel Xeon).", "Together these used 32 vCPU-minutes."]}}